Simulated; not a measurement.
{"formula": "AgPd2Te4", "space_group": "P2/m", "property": "plasma frequency and Fermi velocity", "method": {"name": "r²SCAN+rVV10", "program": "The DFT code and BoltzTraP2 26.3.1", "known_error": "In our tests on 28 metals, its plasma frequencies missed the measured ones by 13% in the median and were mostly too high, most of all in the magnets Fe and FeSn, at 1.7 and 2.6 times the measured."}, "notes": ["BoltzTraP2 interpolated the bands from 871 irreducible k-points. The sums over the Fermi surface are at 300 K, without spin–orbit coupling. The plasma frequency is Drude's, unscreened. All electrons are taken to have one mean free path λ, which isn't calculated. Correlations that make electrons heavier are left out."], "values": {"plasma_frequency_eV": 3.44, "rms_fermi_velocity_1e5_m_per_s": 5.34, "resistivity_times_mean_free_path_1e-16_ohm_m2": 23.7, "lowest_plasma_frequency_eV": 3.14, "highest_plasma_frequency_eV": 3.85, "resistivity_times_mean_free_path_along_best_axis_1e-16_ohm_m2": 20.6, "resistivity_times_mean_free_path_along_worst_axis_1e-16_ohm_m2": 26.1}, "structure": {"cell": {"a": 5.594, "b": 4.087, "c": 7.52, "beta": 90.1}, "sites": [["Ag", "1a", 0, 0, 0], ["Pd", "1d", 0.5, 0, 0], ["Pd", "1h", 0.5, 0.5, 0.5], ["Te", "2m", 0.2109, 0, 0.3817], ["Te", "2n", 0.3015, 0.5, 0.8264]], "relaxed_in": "r²SCAN+rVV10", "starting_structure": "a calculated one from the Alexandria database"}, "ground_state": {"method": "r²SCAN+rVV10", "program": "dft", "energy_above_hull_meV_per_atom": 54, "magnetic_order": "none"}, "notes_on_the_results": {"notes": ["The plasma frequency is 3.85 eV at 7° from [10−1], 3.30 along b and 3.14 at 23° from [101], with a root mean square of 3.44. On their own k-mesh, these sums have 0.39 states per eV and atom at the Fermi level.", "The resistivity times λ is 20.6 × 10⁻¹⁶ Ω m² at 10° from [10−1], 25.0 along b and 26.1 at 26° from [101], with a harmonic mean of 23.7."]}, "run_times": {"this_property": ["r²SCAN+rVV10 single point with band energies, 5 runs (7 atoms, 280 k-points): from 9 s (bands at 121 k-points) to 19 s (bands at 871 k-points) on 16 vCPUs (AMD EPYC), summing to 69 s.", "BoltzTraP2, band interpolation and Boltzmann transport, 3 runs (7 atoms, 5 bands): from 4 s (121 irreducible k-points) to 7 s (871 irreducible k-points) on 4 vCPUs (AMD EPYC), summing to 17 s.", "Together these used 20 vCPU-minutes."]}}